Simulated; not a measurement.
{"formula": "MnBr4", "space_group": "C2/c", "property": "magnetic ground state among collinear orders", "method": {"name": "r²SCAN+U+rVV10 (U = 1.7 eV on Mn)", "program": "dft", "known_error": "On oxides and halides with a U in our tests, it told rightly whether a magnet has a net moment or is an antiferromagnet in 158 of 184, missed measured ordered moments by 0.3 μB on average, and gave an order to 10 of 11 that really have none. Its competing phases and elements may have used any of our builds. Put on one zero, their energies agreed within 0.13 meV per atom in nine of ten, but about one magnetic run in fifty ended in another state."}, "notes": ["The moments are spins alone, and a site's is that within a sphere whose radius is about 0.4 of its atom's shortest bond.", "A label such as Br1 counts that element's sites, in the structure's order.", "The polarisation is averaged over about 0.1 eV."], "caution": "Some of these results are doubtful; see the notes after them.", "structure": {"cell": {"a": 11.561, "b": 7.459, "c": 6.355, "beta": 91.62}, "sites": [["Mn", "4e", 0, 0.1349, 0.25], ["Br", "8f", 0.1217, 0.1144, 0.931], ["Br", "8f", 0.1257, 0.3631, 0.3929]], "relaxed_in": "r²SCAN+U+rVV10 (U = 1.7 eV on Mn)", "starting_structure": "a calculated one, made by putting other elements into a structure from the Materials Project or the Crystallography Open Database and relaxing it with the learned potential PET-OMat"}, "values": {"magnetic_order": "ferromagnetic", "kind_of_order_is_decided_in_this_method": false, "net_moment_μB_per_formula_unit": 3.0, "magnetisation_T": 0.26, "site_moments_μB": {"Mn": 3.67, "Br1": -0.14, "Br2": -0.2}, "spin_polarisation_at_fermi_level_percent": 95, "whole_band_gap_of_the_insulating_spin_eV": 2.56, "list_of_orders": [{"order": "parallel spins", "energy_meV_per_magnetic_atom": 0}, {"order": "spins opposed in none of the Mn–Mn pairs at 3.76 Å, none at 6.31 Å, half at 6.74 Å and half at 6.88 Å", "energy_meV_per_magnetic_atom": 23}, {"order": "spins opposed in none of the Mn–Mn pairs at 3.76 Å, all at 6.31 Å, half at 6.74 Å and half at 6.88 Å", "energy_meV_per_magnetic_atom": 28}, {"order": "spins opposed in half of the Mn–Mn pairs at 3.76 Å, half at 6.31 Å, half at 6.74 Å and 1/6 at 6.88 Å", "energy_meV_per_magnetic_atom": 32}, {"order": "spins opposed in all of the Mn–Mn pairs at 3.76 Å, all at 6.31 Å, none at 6.74 Å and 2/3 at 6.88 Å", "energy_meV_per_magnetic_atom": 32}]}, "ground_state": {"method": "r²SCAN+U+rVV10", "program": "dft", "energy_above_hull_meV_per_atom": 167}, "notes_on_the_results": {"notes": ["By their coarse meshes of k-points, the list's energies can be several meV off.", "Another structure of this formula, one built by analogy with a form of TcBr₄, in space group Pbca, lies 11 meV per atom below the crystal.", "This is the lowest state found from 16 collinear starts. The list's distances and energies, per Mn, are from rougher runs with fewer k-points, on the structure relaxed from parallel spins. With the two compared states relaxed and with the full k-points, the best other state of short period (spins opposed in none of the pairs at 3.76 Å, all at 6.31 Å, half at 6.74 Å and half at 6.88 Å) lies 23 meV per Mn higher. An order that turns over less often, as with two layers up and two down, or unevenly, as with one spin in four, lies closer to parallel spins, at +17.4 meV per Mn with the full k-points, but isn't counted as the best other state. The list leaves out further states, from +35 up.", "The electrons with a U may settle in several states, and this is the lowest that a search found in this cell.", "It is a half-metal, with its gap in the minority spin.", "The crystal comes out as a metal with its U, which suits insulators: a U favours moments, and an order of charges or orbitals that would open a gap can be missed."]}}